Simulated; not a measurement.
{"reaction": "AsMe2(NCO) → AsMe2 + NCO", "what": "Loss of NCO from (isocyanato)dimethylarsine as a radical, in the gas", "ligands": {"Me": "methyl", "NCO": "isocyanato"}, "about": "Each species is calculated as one uncharged molecule in vacuum, in its lowest form found, whatever its form in a real solid, liquid or vapour. Molecules are chosen to fill series, and some have never been made.", "series": ["Loss of NCO from MMe2(NCO) as a radical, in the gas", "Loss of X from AsMe2X as a radical, in the gas", "Loss of NCO from As(NCO)Z2 as a radical, in the gas"], "method": {"program": "The DFT code, in Gaussian basis sets, with all electrons and scalar relativity (X2C).", "structures": "Shapes, conformers and spins were searched with the learned potential OrbMol-v2. The lowest few of each spin were then relaxed in PBE0-D3(BJ), which also gave the harmonic vibrations. That used x2c-TZVPPall on C and H, and the energies' basis on other atoms.", "energies": "Single points on those structures, each with a search for lower electronic states, in x2c-TZVPPall (quadruple zeta from K on) with added diffuse functions, and with no counterpoise correction. Open shells are unrestricted, and so is a singlet where that lowers it. Each species has the spin that is lowest in ωB97M-V, which is the main method. ωB97M(2) is a double hybrid.", "CCSD(T)": "On restricted Hartree–Fock orbitals, in x2c-TZVPPall, plus MP2's change on going to x2c-QZVPPall with added diffuse functions. Hf to Hg instead have cc-pwCVTZ-PP and cc-pwCVQZ-PP, with core potentials. The valence is correlated, with any shells just under it, and the rest is frozen. It isn't extrapolated to a complete basis.", "thermal_terms": "An ideal gas at 1 bar, of rigid rotors with PBE0-D3(BJ)'s unscaled harmonic vibrations. The entropy of modes under about 100 cm⁻¹ is damped by Grimme's formula. Only one conformer counts, so entropies and free energies of floppy molecules are rough. All the methods share these terms, and the spin–orbit shift.", "charges_and_bond_orders": "Intrinsic charges and spin populations come from the DFT code's own form of intrinsic atomic orbitals, and bond orders are Wiberg–Mayer indices in similar orbitals.", "spin_orbit_coupling": "Only degenerate radicals' first-order lowering is counted, from their PBE0 orbitals, or for a free atom from the DFT code's built-in PBE atom."}, "check_against_measurements": "This reaction counts as unchecked, as the check had too few cases like it. On 36 measured main-group bond enthalpies (nearly all to H, halogens or alkyls, and none of them to Ga or In), ωB97M-V is off by a mean of 10 kJ/mol (3.1%), and passes the marks that were set beforehand.", "check_of_the_search": "Of 139 random reactions that were searched again, with 2.5 times the effort and other random starts, 0 of 263 species and 2 of 32 saddles came out over 4 kJ/mol lower. The largest fall in a barrier was 41 kJ/mol (13%). The reaction enthalpies moved by a mean of 0.1 kJ/mol (0.04%). That leaves out 1 whose repeat hadn't ended.", "products_less_reactants": {"enthalpy_at_298_K_kJ_per_mol": {"ωB97M-V": 337.2, "PBE0-D3(BJ)": 338.2, "r²SCAN-D4": 327.6, "ωB97M(2)": 348.6, "CCSD(T)": 337.4}, "agreement": "The 5 values agree on its sign. They span 21 kJ/mol, or 6% of ωB97M-V's.", "its_parts_kJ_per_mol": {"ωB97M-V electronic energy": 347.8, "spin–orbit shift": -0.5, "PBE0-D3(BJ) zero-point energy": -12.2, "heating to 298 K": 2.2}, "PBE0-D3(BJ)_entropy_at_298_K_J_per_mol_K": 162, "ωB97M-V_Gibbs_energy_at_1_bar_kJ_per_mol": {"298 K": 289, "500 K": 255, "700 K": 221}, "D3(BJ)_dispersion's_part_of_PBE0's_value_kJ_per_mol": 8.2}, "the_broken_bond_in_PBE0-D3(BJ)": {"ligand": "NCO", "distances_Å": {"As–N": 1.867}, "bond_order": 0.78, "relaxed_force_constant_N_per_m": 256, "ligand's_intrinsic_charge_e": -0.43, "ligand's_Bader_charge_e": -0.63, "electronic_energy_to_part_the_unrelaxed_fragments_kJ_per_mol": 352, "their_relaxation_afterwards_kJ_per_mol": {"the rest": -1, "the ligand": -2}}, "ceilings_on_the_rate": {"method": "A rough ceiling, as no path was searched: the equilibrium constant, times the rate at which the two products would rejoin if every collision of hard spheres 5 Å across did so, and at most kT/h. A barrier to rejoining, a change of spin or the need to line up makes the real rate lower, perhaps by powers of ten. It's the forward rate alone, in the high-pressure limit, so a small molecule at a reactor's pressure can be far slower, and a surface far faster. The rates aren't checked against measurements, and an error of 10 kJ/mol changes one 8-fold at 300 °C. The methods share their entropies, whose error can be tenfold too, and isn't in the spread.", "200 °C": {"log10_of_the_rate_per_s": {"ωB97M-V": -18.8, "PBE0-D3(BJ)": -18.9, "r²SCAN-D4": -17.7, "ωB97M(2)": -20.0, "CCSD(T)": -18.8}, "spread_across_methods_in_powers_of_ten": 2.3, "in_ωB97M-V": {"set_by": "the products' parting", "ΔH_kJ_per_mol": 336, "log10_of_the_prefactor_of_exp(−ΔH/RT)_per_s": 18.3}}, "300 °C": {"log10_of_the_rate_per_s": {"ωB97M-V": -12.3, "PBE0-D3(BJ)": -12.4, "r²SCAN-D4": -11.4, "ωB97M(2)": -13.3, "CCSD(T)": -12.3}, "spread_across_methods_in_powers_of_ten": 1.9, "in_ωB97M-V": {"set_by": "the products' parting", "ΔH_kJ_per_mol": 335, "log10_of_the_prefactor_of_exp(−ΔH/RT)_per_s": 18.3}}, "400 °C": {"log10_of_the_rate_per_s": {"ωB97M-V": -7.8, "PBE0-D3(BJ)": -7.8, "r²SCAN-D4": -7.0, "ωB97M(2)": -8.6, "CCSD(T)": -7.8}, "spread_across_methods_in_powers_of_ten": 1.6, "in_ωB97M-V": {"set_by": "the products' parting", "ΔH_kJ_per_mol": 335, "log10_of_the_prefactor_of_exp(−ΔH/RT)_per_s": 18.2}}}, "species": [{"species": "AsMe2(NCO)", "name": "(isocyanato)dimethylarsine", "formula": "C3H6AsNO", "spin": "singlet", "starts_relaxed": {"by the learned potential": 24, "by DFT, until clearly higher": 1}, "in_PBE0-D3(BJ)": {"bonds_to_the_centre": [{"ligand": "Me", "count": 2, "distances_Å": {"As–C": 1.952}, "bond_order": 0.98, "relaxed_force_constant_N_per_m": 248, "ligand's_intrinsic_charge_e": -0.16}, {"ligand": "NCO", "count": 1, "distances_Å": {"As–N": 1.867}, "bond_order": 0.78, "relaxed_force_constant_N_per_m": 256, "ligand's_intrinsic_charge_e": -0.43}], "angles_degrees": {"C–As–C": [97], "C–As–N": [96]}, "centre's_charge_e": {"intrinsic": 0.76, "Bader": 1.17}, "dipole_moment_D": 3.53, "highest_filled_level_eV": -7.12, "orbital_gap_eV": 6.52, "zero_point_energy_kJ_per_mol": 229.5, "entropy_at_298_K_J_per_mol_K": 378, "strongest_harmonic_infrared_bands_[cm⁻¹,km/mol]": [[472, 57], [594, 26], [635, 20], [681, 20], [2342, 1673]], "atoms_Å": "As 0.000 0.000 0.000; C 1.678 -0.777 0.628; H 2.486 -0.468 -0.032; H 1.887 -0.455 1.647; H 1.586 -1.864 0.592; C -1.071 -0.482 1.560; H -0.558 -0.190 2.476; H -1.227 -1.562 1.549; H -2.038 0.016 1.501; O 0.288 3.910 -0.381; C 0.317 2.823 0.044; N 0.377 1.740 0.563"}}, {"species": "AsMe2", "name": "dimethylarsenic", "formula": "C2H6As", "spin": "doublet", "⟨S²⟩_in_ωB97M-V": 0.753, "starts_relaxed": {"by the learned potential": 16, "by DFT, until clearly higher": 1}, "in_PBE0-D3(BJ)": {"bonds_to_the_centre": [{"ligand": "Me", "count": 2, "distances_Å": {"As–C": 1.963}, "bond_order": 1.01, "relaxed_force_constant_N_per_m": 243, "ligand's_intrinsic_charge_e": -0.17}], "angles_degrees": {"C–As–C": [96]}, "centre's_charge_e": {"intrinsic": 0.34, "Bader": 0.58}, "centre's_intrinsic_spin_population": 0.99, "dipole_moment_D": 1.13, "highest_filled_level_eV": -5.79, "orbital_gap_eV": 3.56, "zero_point_energy_kJ_per_mol": 190.6, "entropy_at_298_K_J_per_mol_K": 309, "strongest_harmonic_infrared_bands_[cm⁻¹,km/mol]": [[589, 31], [912, 22], [1459, 19], [3046, 22], [3156, 14]], "atoms_Å": "As 0.000 0.000 0.000; C 1.621 -0.310 -1.063; H 2.457 0.257 -0.650; H 1.878 -1.371 -1.050; H 1.450 0.003 -2.092; C 0.733 -0.680 1.690; H -0.020 -0.608 2.472; H 1.035 -1.723 1.577; H 1.607 -0.094 1.979"}}, {"species": "NCO", "name": "the neutral radical of the isocyanato ligand", "formula": "CNO", "smiles": "[N]=C=O", "spin": "doublet", "⟨S²⟩_in_ωB97M-V": 0.764}], "run_times": ["search over shapes, conformers and spins, with the learned potential OrbMol-v2, 3 runs (3 to 12 atoms): 10 to 75 s each on 4 vCPUs (AMD EPYC, Intel Xeon).", "PBE0-D3(BJ) relaxations and vibrations, in the DFT code, 3 runs (3 to 12 atoms): 40 to 133 s each on 4 vCPUs (AMD EPYC, Intel Xeon).", "single points in four functionals, with PBE0's charges and bond orders, in the DFT code, 3 runs (3 to 12 atoms): 20 to 86 s each on 4 vCPUs (AMD EPYC).", "CCSD(T) in a triple-zeta basis, and MP2 in a quadruple-zeta one, in the DFT code (12 atoms): 63 s on 16 vCPUs (AMD EPYC).", "CCSD(T) in a triple-zeta basis, and MP2 in a quadruple-zeta one, in the DFT code (9 atoms): 69 s on 8 vCPUs (AMD EPYC).", "CCSD(T) in a triple-zeta basis, and MP2 in a quadruple-zeta one, in the DFT code (3 atoms): 20 s on 4 vCPUs (AMD EPYC).", "PBE0-D3(BJ) single points of the two unrelaxed fragments, in the DFT code (9 atoms): 8 s on 4 vCPUs (AMD EPYC)."]}